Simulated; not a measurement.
{"formula": "Li2B2Se5", "space_group": "C2/c", "property": "band gap", "method": {"name": "HSE06, without phonons or spin–orbit coupling, but for the values that name the coupling", "program": "dft", "known_error": "In our tests on 150 semiconductors to which it gave 1 to 4 eV, HSE06 missed the measured gap by 0.3 eV on average, and was up to about 1 eV too narrow in ionic ones."}, "notes": ["Coordinates of k are in the reciprocal axes of the conventional cell."], "structure": {"cell": {"a": 10.71, "b": 5.333, "c": 12.472, "beta": 109.99}, "sites": [["Li", "8f", 0.1237, 0.0207, 0.4323], ["B", "8f", 0.141, 0.4475, 0.7077], ["Se", "4e", 0, 0.7543, 0.25], ["Se", "8f", 0.0655, 0.3384, 0.061], ["Se", "8f", 0.245, 0.3195, 0.3391]], "relaxed_in": "r²SCAN", "starting_structure": "a measured one from the Crystallography Open Database"}, "values": {"band_gap_eV": 2.51, "gap_type": "indirect", "valence_top_at": "Γ", "conduction_bottom_at": "zone-boundary point k = (1, 0, 0)", "least_direct_gap_eV": 2.71, "least_direct_gap_at": "zone-boundary point k = (1, 0, 0)", "band_gap_with_spin_orbit_eV": 2.48}, "ground_state": {"method": "r²SCAN", "program": "dft", "energy_above_hull_meV_per_atom": 0, "band_gap_eV": 1.96, "magnetic_order": "none"}, "notes_on_the_results": {"notes": ["The gap with spin–orbit coupling is HSE06's, less the 0.03 eV that the coupling takes from the gap in r²SCAN on this structure."]}, "run_times": {"this_property": ["HSE06 single point with band energies (18 atoms, 50 k-points, bands at 7 k-points): 51 s on 16 vCPUs (AMD EPYC).", "r²SCAN+SOC single point with band energies (18 atoms, 36 k-points, with a search for the band edges over many further k-points): 21 s on 16 vCPUs (AMD EPYC).", "Together these used 19 vCPU-minutes.", "Of these, the runs added for a study of the band edges with spin–orbit coupling (methods run: r²SCAN+SOC) used 5.6 vCPU-minutes.", "A calculation may also rest on runs that weren't added for it."]}}